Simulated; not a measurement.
{"formula": "SnGeO4", "space_group": "I4_1md", "property": "point defect", "of": {"defect": "Ge vacancy"}, "method": {"name": "r²SCAN supercell at one k-point, searched from several starting structures in PBEsol, corrected for its size, and set against HSE06's band edges", "program": "VASP 6.6.1, with our DFT code for the band edges and the permittivity, and pydefect 0.10.1 for the correction"}, "notes": ["Charges from +4 to −4 were calculated, in a supercell of 96 atoms whose images lie 11.0 Å apart. There, at one mean-value k-point, away from Γ, VASP relaxed 71 defect structures with PBEsol, and then, with r²SCAN, the best at each charge that the defect held. A relaxation stops, often at its first step in the second functional, once it is predicted to gain under 4 meV more in the first or 8 meV in the second, and that gain is counted. One that runs out of steps may have up to 50 meV left. The size correction (after Kumagai and Oba) uses a static permittivity of 10.1 to 17.8 by axis.", "At a charge of −2 or above, the vacancy's holes can bond the anions around it in many ways. So further starting structures brought those anions together, or moved one towards the empty site. The most promising new structures, if any, were also relaxed in r²SCAN, and count where it finds them clearly lower. A still lower one isn't ruled out.", "Each charge's spin was chosen at a k-point that splits degenerate levels, and in PBEsol unless another came close there, so a higher one may be the true one. Only the nearest neighbours are listed, so longer bonds may be left out.", "The remaining notes are on the crystal's structure and ground state.", "The gap of an oxide of Zn, Cd, In or tetravalent Sn in r²SCAN is often half the real one."], "caution": "Some of these results are doubtful; see the notes after them.", "structure": {"cell": {"a": 6.506, "c": 6.074}, "sites": [["Sn", "4a", 0, 0, 0], ["Ge", "4a", 0, 0, 0.497], ["O", "8b", 0, 0.1902, 0.2671], ["O", "8b", 0, 0.1944, 0.7327]], "relaxed_in": "r²SCAN", "starting_structure": "a calculated one from the Alexandria database"}, "values": {"stable_charges": null, "transition_levels": null, "formation_energy_with_fermi_level_at_valence_band_top_eV": null, "formation_energy_with_fermi_level_in_mid_gap_eV": null}, "ground_state": {"method": "r²SCAN", "program": "our DFT code", "energy_above_hull_meV_per_atom": 50, "magnetic_order": "none"}, "notes_on_the_results": {"notes": ["The band edges are HSE06's, by our DFT code, 3.1 eV apart. Aligned by the mean electrostatic potential, HSE06's valence-band top lies 0.91 eV below r²SCAN's, and its conduction-band bottom 0.25 eV above r²SCAN's, whose gap is 1.90 eV with the supercell's settings. These values leave out spin–orbit coupling, which hardly changes the ground state's gap. Unless it is said below, a deep level stays put while those edges move, so its depth changes by that edge's shift.", "The defect's levels aren't settled, since at a charge of +2 a run didn't finish or didn't settle.", "The study goes on without counting those runs of the defect, so none of the numbers below is settled. That leaves no calculated state at a charge of +2, though one there may be stable. It may lie far lower, so any formation energy below may be far too high, and any charge beyond those that were calculated is a guess. As the Fermi level rises through the gap, the defect's charge goes from +3 to +1, then 0, then −2, then −3, then −4. (+3/+1) isn't settled: at a charge of +2, a state that holds its electron may be missing. Whatever that state's energy, the charges +3 and +1 cross 0.09 eV above the valence-band top and 2.97 eV below the conduction-band bottom. The charge of +1 may not be stable at all, since the state at a charge of +2 may lie lower. (+1/0) lies 1.27 eV above the valence-band top and 1.79 eV below the conduction-band bottom. (0/−2) lies 1.72 eV above the valence-band top and 1.34 eV below the conduction-band bottom. It takes more than one electron at once, but there the charge −1 lies 0.00 eV higher, so near that a negative U isn't shown. (−2/−3) isn't settled: it comes out 1.74 eV above the valence-band top and 1.32 eV below the conduction-band bottom, but would move towards the trapped hole's level by as much as that one is too deep. The crossing (−2/−4) doesn't depend on that, and lies 2.18 eV above the valence-band top. (−3/−4) lies 2.62 eV above the valence-band top and 0.44 eV below the conduction-band bottom: its hole traps itself on a single O (one with 2 Sn neighbours). That comes from the closed shell's own orbital, counted from the band edge, which avoids the self-interaction that spreads such a carrier. This level moves with that edge, so HSE06's shift is no part of its depth.", "At a charge of −4, its 6 nearest O (at first 1.87 to 1.99 Å away) move about 0.15 Å outwards. At a charge of −2, with two unpaired electrons and 64% of the atoms' spin on two O, its 6 nearest O (at first 1.87 to 1.99 Å away) move about 0.15 Å outwards. At a charge of 0, one O atom nearby moves 1.8 Å, into the empty site, and then has 2 O at 1.40 to 1.53 Å. At a charge of +1, with one unpaired electron and 83% of the atoms' spin on two O, one O atom nearby moves 2.0 Å, into the empty site, and then has 2 O at 1.42 to 1.46 Å. At a charge of +3, with one unpaired electron and 66% of the atoms' spin on two O, one O atom nearby moves 2.4 Å, into the empty site, and then has 2 O at 1.41 to 1.47 Å, and 5 atoms have between them formed 3 O–O bonds of 1.41 to 1.49 Å. At a charge of −3 the defect has the trapped hole. 83% of its orbital is on one O. The O's 2 bonds to Sn, of 1.90 to 1.93 Å, lengthen by 0.10 Å.", "Formation energy, not settled: 8.30 eV with the Fermi level in mid-gap (6.85 eV at the valence-band top and 3.86 eV at the conduction-band bottom), under the conditions of growth that favour the defect most, with a chemical potential, counted from the element at 0 K, of −3.25 eV for Ge, in equilibrium with O₂ gas at 1000 K and 1 bar and solid GeO₂ from the Materials Project. Under the conditions that favour it least, it costs 3.25 eV more. These energies put the crystal 50 meV per atom above its competing phases of other formulas, so it is taken as level with them, which narrows the chemical potentials' range or fixes them.", "At a charge of −2 the defect can capture a hole from the valence-band top, which frees 1.71 eV. Its luminescence isn't settled, since its levels aren't, so these numbers are only for information. The atoms then rearrange, by 7.8 amu^½ Å in mass-weighted distance, and give 0.66 eV to phonons, so the emission peaks at 1.06 eV. Of that relaxation, 0.31 eV is the correction for the cell's size, mostly for the ions' polarisation beyond it. The motion and its forces are only those within the cell. An atom moves by 1.5 Å or more, so that distance is too long if a like site lies nearer. By the forces that set off that motion, the phonons' mean energy is 37 meV, and so the Huang–Rhys factor is 18. That makes the band 0.37 eV wide at half its height in the cold, and 0.47 eV at 300 K. The two states' parabolas cross 0.43 eV up, which is the classical barrier to capture without light. Any error in HSE06's gap passes into these energies. This capture is at the level (−1/−2), 1.71 eV above the valence-band top and 1.35 eV below the conduction-band bottom. That isn't among the levels above, since the state at a charge of −1 misses being stable by 0.00 eV where it comes nearest. In that state, with one unpaired electron and 69% of the atoms' spin on one O, one O atom nearby moves 1.6 Å, and then has 1 O at 1.38 Å."], "on_the_method": {"known_error": "This sort of defect wasn't checked systematically, but donors' levels deeper than 0.1 eV were 0.4 eV from measured ones on average, and anion vacancies' 0.6 eV; formation energies were 0.5 eV off for Schottky and Frenkel pairs, nearly all in halides, and a like calculation of neutral oxygen vacancies was 0.8 eV off."}}, "run_times": {"this_property": ["Our DFT code, r²SCAN single point (12 atoms, 4×4×4 k-mesh): 8 s on 4 vCPUs (AMD EPYC).", "Our DFT code, HSE06 single point (12 atoms, 4×4×4 k-mesh): 16 s on 16 vCPUs (AMD EPYC).", "Our DFT code, r²SCAN single point with band energies (12 atoms, 192 k-points, bands at 4 k-points): 11 s on 4 vCPUs (AMD EPYC).", "Our DFT code, r²SCAN DFPT Γ-point phonons, permittivity and Born charges with their ground state (12 atoms, 5×5×5 k-mesh, further k-points of its own for the field's response): 35 s on 16 vCPUs (AMD EPYC).", "pydefect, finite-size charge corrections, 72 runs: 2 to 4 s each on 4 vCPUs, summing to 2.7 min.", "Its runs, timed or not, include those on the perfect crystal, and any on an element, but not those behind its hull of competing phases."]}}